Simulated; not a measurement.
{"formula": "C15H8ClNO2", "space_group": "P-1", "property": "Bader charges", "method": {"name": "r²SCAN+rVV10, with Bader's analysis of the density", "program": "our DFT code", "known_error": "In our tests on over 100 crystals, our DFT code's and VASP's mean charges of an element differed by 0.01 e in the median, and by about 0.3 e at most, in perchlorates, where our DFT code's match a calculation with all the electrons."}, "notes": ["Sites are numbered by element in the order of the structure's list, and are given only where an element's atoms differ by 0.05 e or more.", "A Bader charge is not an oxidation state: in a salt it's usually smaller, and in an alloy it also counts how the atoms share the space.", "Our own script averages the atoms' charges, and gives any maximum of the density on a bond between two like atoms of a non-metal or metalloid to those atoms.", "The remaining notes are on the crystal's structure and ground state.", "In a crystal of molecules, the gap in r²SCAN+rVV10 was typically 35 to 45% narrower than by G₀W₀ in our tests."], "values": {"mean_charges_e": {"C": 0.22, "H": 0.08, "O": -1.19, "N": -1.34, "Cl": -0.26}, "charges_of_unlike_sites_e": {"C1": -0.03, "C2": 0.0, "C3": 0.04, "C4": 1.41, "C5": 0.37, "C6": -0.02, "C7": 0.03, "C8": -0.04, "C9": 0.1, "C10": 0.89, "C11": -0.03, "C12": 0.46, "C13": -0.03, "C14": 0.05, "C15": 0.09, "H1": 0.11, "H2": 0.07, "H3": 0.06, "H4": 0.05, "H5": 0.09, "H6": 0.09, "H7": 0.06, "H8": 0.14, "O1": -1.23, "O2": -1.15}, "mean_basin_volumes_Å3": {"C": 9.6, "H": 6.5, "O": 15.7, "N": 10.7, "Cl": 32.4}}, "structure": {"cell": {"a": 7.392, "b": 7.659, "c": 9.672, "alpha": 83.7, "beta": 84.61, "gamma": 87.49}, "sites": [["C", "2i", -0.0034, 0.48, 0.308], ["C", "2i", 0.0271, 0.4055, 0.8139], ["C", "2i", 0.028, 0.9903, 0.2884], ["C", "2i", 0.1185, 0.7583, 0.9679], ["C", "2i", 0.1176, 0.0737, 0.1689], ["C", "2i", 0.1298, 0.6399, 0.095], ["C", "2i", 0.1357, 0.8936, 0.3823], ["C", "2i", 0.1669, 0.4126, 0.3363], ["C", "2i", 0.2026, 0.3369, 0.8459], ["C", "2i", 0.2106, 0.2304, 0.9664], ["C", "2i", 0.3016, 0.5699, 0.1259], ["C", "2i", 0.3062, 0.0621, 0.1453], ["C", "2i", 0.3208, 0.456, 0.2446], ["C", "2i", 0.3241, 0.8864, 0.3565], ["C", "2i", 0.4163, 0.972, 0.2377], ["H", "2i", 0.1182, -0.0003, 0.6922], ["H", "2i", 0.0731, 0.8248, 0.477], ["H", "2i", 0.1222, 0.5554, 0.6215], ["H", "2i", 0.1825, 0.3234, 0.43], ["H", "2i", 0.3244, 0.3709, 0.7793], ["H", "2i", 0.417, 0.608, 0.0532], ["H", "2i", 0.4534, 0.3983, 0.2654], ["H", "2i", 0.4374, 0.0286, 0.7804], ["O", "2i", 0.2453, 0.8083, 0.8837], ["O", "2i", 0.3621, 0.1567, 0.0209], ["N", "2i", 0.0593, 0.1828, 0.0551], ["Cl", "2i", 0.451, 0.7651, 0.4781]], "relaxed_in": "r²SCAN+rVV10", "starting_structure": "a measured one from the Crystallography Open Database"}, "ground_state": {"method": "r²SCAN+rVV10", "program": "our DFT code", "energy_above_hull_meV_per_atom": 280, "magnetic_order": "none"}, "notes_on_the_results": {"notes": ["The remaining notes are on the crystal's structure and ground state.", "Its volume ends 7% smaller than in the measured structure from which it began. The calculation leaves out thermal and zero-point expansion."]}, "run_times": {"this_property": ["Our DFT code, r²SCAN+rVV10 single point with Bader charges (54 atoms, 75 k-points): 35 s on 16 vCPUs (Intel Xeon)."]}}